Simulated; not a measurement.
{"formula": "Ca2PtGe3", "space_group": "P6/mmm", "property": "electron–phonon coupling and superconductivity", "method": {"name": "Harmonic phonons and their coupling to the electrons by linear response in r²SCAN, without spin–orbit coupling, and then the isotropic Eliashberg equations, with an assumed μ* of 0.13, the conventional value (arXiv:cond-mat/9604124), which we take at the phonons' root mean square energy", "program": "dft", "known_error": "In our tests on 39 superconductors it gave 0.3 to 5.5 times the measured transition temperature, and typically 1.3 times, on 20 its λ was typically 1.5 times the value inferred from experiment, and a few metals that hardly superconduct, or don't, got transitions of up to 12 K."}, "notes": ["The mesh of phonons stands for a supercell 13 Å wide. The electrons' smearing of 0.4 eV, with which the phonons were calculated, can hide a weak charge-density wave. For the sums over the Fermi surface, the phonons and their coupling were interpolated onto a much denser mesh.", "Spin–orbit coupling is left out, which may matter with Pt.", "A transition temperature of zero means that none was found down to 0.1 K."], "structure": {"cell": {"a": 8.456, "c": 4.23}, "sites": [["Ca", "1a", 0, 0, 0], ["Ca", "3f", 0.5, 0, 0], ["Pt", "2d", "1/3", "2/3", 0.5], ["Ge", "6m", 0.1672, 0.3344, 0.5]], "relaxed_in": "r²SCAN", "starting_structure": "a calculated one from the Open Quantum Materials Database"}, "values": {"electron_phonon_coupling_lambda": 0.29, "lambda_by_the_element_that_moves": {"Ca": 0.07, "Pt": 0.05, "Ge": 0.17}, "three_lowest_branches_share_of_lambda_percent": 15, "most_strongly_coupled_share_of_the_zone_that_gives_half_of_lambda_percent": 34, "superconducting_temperature_K": 0.0, "superconducting_temperature_at_other_mu_star_K": {"0.10": 0, "0.16": 0}, "superconducting_temperature_anisotropic_K": 0.0, "sommerfeld_coefficient_with_phonon_enhancement_mJ_per_K2_per_mol_of_formula_units": 4.2, "states_of_both_spins_at_fermi_level_per_eV_per_atom": 0.23, "plasma_energy_eV": 3.3, "root_mean_square_fermi_speed_1e6_m_per_s": 0.64, "coupling_weighted_logarithmic_mean_phonon_energy_meV": 13, "coupling_weighted_root_mean_square_phonon_energy_meV": 17, "lambda_times_mean_square_phonon_energy_meV2": 84, "phonon_energy_below_which_half_of_lambda_lies_meV": 11, "highest_phonon_energy_meV": 33}, "ground_state": {"method": "r²SCAN", "program": "dft", "energy_above_hull_meV_per_atom": 0, "magnetic_order": "none"}, "notes_on_the_results": {"notes": ["With an eighth of the points on the mesh for the Fermi surface, λ comes out 2% higher. The full mesh's density of states is within 3% of the converged one. The phonons' own mesh wasn't refined. At q = (0, 0, 0.5) and q = (0.5, 0, 0.5) in the reciprocal axes of the cell that is given, where a distortion would double the primitive cell, the phonons are merely interpolated, so an instability there could be missed."]}, "run_times": {"this_property": ["r²SCAN single point, 2 runs (12 atoms): 9 s (54 k-points) and 26 s (432 k-points) on 4 vCPUs (AMD EPYC).", "r²SCAN relaxation (12 atoms, 225 k-points, 2 steps): 9 s on 16 vCPUs (AMD EPYC).", "r²SCAN DFPT electron–phonon coupling with its ground state, Boltzmann resistivity and Eliashberg equations (12 atoms, 324 k-points, 12-point q-mesh, 6,144-point fine k- and q-mesh): 15 min on 60 vCPUs (Intel Xeon).", "Together these used 15 vCPU-hours."]}}